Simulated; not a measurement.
{"formula": "C4H10N4O2", "space_group": "P-1", "property": "orbital make-up of the electronic states", "method": {"name": "r²SCAN+rVV10, with Löwdin's projections of the states", "program": "our DFT code", "known_error": "In our tests on 61 crystals, our DFT code and VASP agreed within 0.05 eV on a centre and 1 point on a share nine times in ten, but another choice of orbitals often changes a share by 10 to 60% of itself, and typically moves a centre by 0.1 eV, or by 0.3 for an early metal's d and 0.7 for a metal's p."}, "notes": ["Our DFT code projects the states on free atoms' orbitals, made orthogonal by Löwdin's method, and our own script averages over energy, so counts and shares are approximate.", "A shell's centre is the mean energy of the middle 80% of its filled states, over all its element's atoms, and its marks are the means around their 10% and 90% points. Its count includes its share of the bonds, so a formally empty shell has one too.", "Energies are from the valence-band top, and states are counted down to −12 eV. A shell may have gaps between its marks, so its centre is a mean and needn't be a level. Weight in a distant band can pull a mark far out, and the centre too.", "The shares of the highest filled and the lowest empty state are means over any states that are degenerate with them. Those within 0.3 eV can differ, since a flatter band nearby can outweigh that state.", "The rest of the states lies in shells that aren't named, such as most elements' outer s, or in no orbital, as between the atoms.", "The remaining notes are on the crystal's structure and ground state.", "In a crystal of molecules, the gap in r²SCAN+rVV10 was typically 35 to 45% narrower than by G₀W₀ in our tests."], "caution": "Some of these results are doubtful; see the notes after them.", "structure": {"cell": {"a": 5.022, "b": 7.807, "c": 8.816, "alpha": 82.93, "beta": 78.18, "gamma": 72.65}, "sites": [["C", "2i", 0.0936, 0.1179, 0.1224], ["C", "2i", 0.1751, 0.2111, 0.9623], ["C", "2i", 0.3155, 0.3315, 0.1494], ["C", "2i", 0.3408, 0.2614, 0.576], ["H", "2i", 0.0126, 0.6968, 0.0778], ["H", "2i", 0.032, 0.4821, 0.6469], ["H", "2i", 0.1291, 0.8801, 0.8538], ["H", "2i", 0.1432, 0.1986, 0.3424], ["H", "2i", 0.2237, 0.9782, 0.1333], ["H", "2i", 0.2343, 0.7615, 0.4261], ["H", "2i", 0.2838, 0.1155, 0.8738], ["H", "2i", 0.3101, 0.9442, 0.4846], ["H", "2i", 0.3694, 0.4941, 0.6543], ["H", "2i", 0.4277, 0.4031, 0.9172], ["O", "2i", 0.1707, 0.1817, 0.5514], ["O", "2i", 0.4065, 0.4325, 0.2117], ["N", "2i", 0.1487, 0.229, 0.2263], ["N", "2i", 0.2445, 0.4319, 0.6189], ["N", "2i", 0.362, 0.3087, -0.0054], ["N", "2i", 0.3811, 0.8213, 0.4393]], "relaxed_in": "r²SCAN+rVV10", "starting_structure": "a measured one from the Crystallography Open Database"}, "values": {"filled_shells": {"C 2p": {"electrons_per_atom": 2.3, "centre_eV": -5.57, "lower_mark_eV": -8.9, "upper_mark_eV": -3.7}, "H 1s": {"electrons_per_atom": 0.6, "centre_eV": -6.67, "lower_mark_eV": -10.4, "upper_mark_eV": -2.6}, "O 2p": {"electrons_per_atom": 4.8, "centre_eV": -2.88, "lower_mark_eV": -6.8, "upper_mark_eV": -1.0}, "N 2p": {"electrons_per_atom": 4.0, "centre_eV": -5.04, "lower_mark_eV": -10.0, "upper_mark_eV": -0.5}}, "shares_within_0.3_eV_of_the_valence_band_top_percent": {"N 2p": 75, "H 1s": 14, "C 2p": 7, "O 2p": 2, "the rest": 3}, "shares_within_0.3_eV_of_the_conduction_band_bottom_percent": {"H 1s": 31, "C 2p": 27, "N 2p": 8, "O 2p": 4, "the rest": 30}, "shares_of_the_highest_filled_state_percent": {"N 2p": 74, "H 1s": 13, "C 2p": 7, "O 2p": 3, "the rest": 3}, "shares_of_the_lowest_empty_state_percent": {"H 1s": 44, "C 2p": 18, "N 2p": 1, "the rest": 37}}, "ground_state": {"method": "r²SCAN+rVV10", "program": "our DFT code", "energy_above_hull_meV_per_atom": 67, "magnetic_order": "none"}, "notes_on_the_results": {"notes": ["What a shell has below the lowest energy that is counted, as in the 2s bands of N, O and F, is left out, so its count can be short. That limit may run through a band here, so the marks and centres of H 1s may depend on it.", "The remaining notes are on the crystal's structure and ground state.", "Its volume ends 8% smaller than in the measured structure from which it began. The calculation leaves out thermal and zero-point expansion."]}, "run_times": {"this_property": ["Our DFT code, r²SCAN+rVV10 single point with density of states (40 atoms, 72 k-points, 672-point k-mesh for the density of states): 1.8 min on 16 vCPUs (Intel Xeon)."]}}